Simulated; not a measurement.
{"formula": "NaNiRuF6", "space_group": "C2/m", "property": "effective masses", "method": {"name": "r²SCAN+U without spin–orbit coupling or phonons, as the bare bands' conductivity masses, averaged over each edge's carriers at 300 K", "program": "The DFT code and BoltzTraP2 26.3.1"}, "notes": ["A carrier's mass is the harmonic mean over directions.", "The distance to the next band is the least at one k-point, among the states within 0.1 eV of the edge.", "A density-of-states mass is that of one band with both spins which would hold as many carriers.", "The moments are held in their order, which a real crystal may have lost at 300 K. Another order, even of nearly the same energy, can halve or double a heavy mass.", "Values are capped at 50 mₑ. A heavier mass is only rough, and the interpolation's noise can make it far too light.", "These masses can depend strongly on the U, and with the same U two codes differed by a quarter in one of our tests. Real carriers in such a crystal may hop as small polarons, which are left out.", "Coordinates of k are in the reciprocal axes of the conventional cell.", "The remaining notes are on the crystal's structure and ground state.", "r²SCAN+U can choose the wrong magnetic order, or give one to a crystal that really has none."], "caution": "Some of these results are doubtful; see the notes after them.", "structure": {"cell": {"a": 12.64, "b": 7.442, "c": 7.292, "beta": 124.57}, "sites": [["Na", "4i", 0.2801, 0, 0.3901], ["Ni", "2a", 0, 0, 0], ["Ni", "2c", 0, 0, 0.5], ["Ru", "4e", 0.25, 0.25, 0], ["F", "4i", 0.0727, 0, 0.3211], ["F", "4i", 0.3256, 0, 0.1069], ["F", "8j", 0.1267, 0.1981, 0.6798], ["F", "8j", 0.1319, 0.1913, 0.0873]], "relaxed_in": "r²SCAN+U (U = 2.4 eV on Ni)", "starting_structure": "a calculated one from the Alexandria database"}, "values": {"electron_mass_mₑ": "over 50", "electron_masses_by_direction_mₑ": {"at 18° from a": "over 50", "along b": "over 50", "at 18° from the normal to the ab plane": "over 50"}, "electron_density_of_states_mass_mₑ": 20, "effective_density_of_conduction_states_at_300_K_per_cm3": 2.2e+21, "conduction_bottom_at": "zone-boundary point k = (1, 0, 0)", "distance_to_the_next_conduction_band_of_its_spin_eV": 0.0, "distance_to_the_conduction_bottom_of_the_other_spin_eV": 0.87, "hole_mass_mₑ": 5.2, "hole_masses_by_direction_mₑ": {"along b": 1.8, "at 20° from the normal to the ab plane": "over 50", "along [10−1]": "over 50"}, "hole_density_of_states_mass_mₑ": 7.5, "effective_density_of_valence_states_at_300_K_per_cm3": 5.1e+20, "valence_top_at": "zone-boundary point k = (0, 0, 0.5)", "distance_to_the_next_valence_band_of_its_spin_eV": 0.35, "distance_to_the_valence_top_of_the_other_spin_eV": 0.38}, "ground_state": {"method": "r²SCAN+U", "program": "dft", "energy_above_hull_meV_per_atom": 108, "magnetic_order": "ferrimagnetic"}, "notes_on_the_results": {"notes": ["Electrons, whose edge lies at the zone-boundary point k = (1, 0, 0): 63 mₑ at 18° from a, 110 along b and 190 at 18° from the normal to the ab plane, with a harmonic mean of 100. Their density-of-states mass, that of one band with both spins which would hold as many carriers as all their valleys do, is 20.0 mₑ. At the edge's own wavevector, the next band of its spin lies 0.02 eV higher. Among the states within 0.1 eV of the edge, that vertical distance falls to zero. The other spin's edge lies about 0.87 eV higher.", "The valence band comes within 0.02 eV of its top at the zone-boundary point k = (1, 0, 0) too.", "Holes, whose edge lies at the zone-boundary point k = (0, 0, 0.5): 1.79 mₑ along b, 79 at 20° from the normal to the ab plane and 750 along [10−1], with a harmonic mean of 5.25. Their band comes within 0.02 eV of that edge at the zone-boundary point k = (1, 0, 0), where the gap counts as direct. Their density-of-states mass, that of one band with both spins which would hold as many carriers as all their valleys do, is 7.45 mₑ. At the edge's own wavevector, the next band of its spin lies 0.47 eV lower. Among the states within 0.1 eV of the edge, that vertical distance falls to about 0.35 eV. The other spin's edge lies about 0.38 eV lower.", "The gap of these bands, 0.65 eV, is well under HSE06's, 2.52, but HSE06 can overstate the gaps of such compounds, so either may be the nearer.", "The remaining notes are on the crystal's structure and ground state.", "The crystal's relaxation moved far from the starting structure.", "The crystal's relaxation began in space group Imma with 18 atoms in the primitive cell, and didn't keep that symmetry.", "The crystal has moments on Ru, which has no U, and in our tests on such compounds the gap in r²SCAN+U was typically a third of HSE06's.", "The ground state leaves out spin–orbit coupling, which is strong on Ru, and can change or remove the moments, and with them the order and any gap."], "on_the_method": {"known_error": "We have no test on magnets or on bands as narrow as its electrons' and holes', whose masses depend strongly on the functional and the U, and whose real carriers often hop as small polarons."}}, "run_times": {"this_property": ["r²SCAN+U single point with band energies, 6 runs (18 atoms, 5×5×5 k-mesh, spin-polarised): from 19 s (bands at 57 k-points) to 96 s (bands at 293 k-points) on 16 vCPUs, summing to 5.8 min.", "BoltzTraP2, band interpolation and Boltzmann transport (18 atoms, 7 bands, 574 irreducible k-points): 8 s on 4 vCPUs (AMD EPYC).", "Together these used 93 vCPU-minutes."]}}